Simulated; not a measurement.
{"property": "binding energies and charge levels of a defect pair", "host": "α-Al₂O₃", "formula": "Al2O3", "space_group": "R-3c", "defect": "Si on a site of Al next to a vacancy of O", "symbol": "Si_Al–v_O", "method": "The defects' values and the gaps are calculated by DFT, and not measured. The main ones are the hybrid HSE06's, with PBE0's and r²SCAN's beside them where those were obtained. The program is the DFT code, a plane-wave PAW code, at 420 eV, with one mean-value k-point in each supercell. In every functional the cell is held at r²SCAN's lattice, and the host's sites and the distances between them are r²SCAN's. At each charge r²SCAN relaxed many starts in the small cell (sites, bonds made or broken, spins and random moves), and the best of those in the main cell. HSE06 then relaxed the best few at the charges that might be stable, with further starts where a carrier might settle on one atom. PBE0, whose gap is wider, relaxed HSE06's lowest states again. Charged cells have Kumagai and Oba's correction (Phys. Rev. B 89, 195205), by our own code, with the static permittivity. Band edges are the perfect crystal's in the same functional, a hybrid's from a coarse mesh plus r²SCAN's change to a fine one, and they aren't shifted to the measured gap. As a check of the size, r²SCAN's lowest structures were relaxed again in the large cell. There is no spin–orbit coupling, dispersion term or vibrational energy. Each run's spin is collinear and fixed. Open shells with no net spin were tried only on dangling bonds in a covalent crystal, or where some moments had turned over by themselves. Holes on separate anions were mostly tried only with parallel spins, so their net spin is undecided.", "known_error": "Against 60 measured levels of pairs, most of them in Si and none a deep one in an oxide, this method's HSE06 missed by 0.09 eV on average and by at most 0.42, so close levels or spins may be in the wrong order, and 14 of the 60 came out metastable or at or beyond a band's edge. Against 18 measured binding energies HSE06 missed by 0.21 eV on average and by at most 0.74, nearly always binding too strongly. Other functionals' values weren't checked against measurements. Levels in wide-gap oxides and nitrides are probably less sure, since they move with the share of exact exchange. The large cell moved about 95% of r²SCAN's levels and bindings by 0.09 eV or less, though it tends to move a layered host's further. Searching 61 defects again, with three times the random moves, found a lower state in HSE06 for 5 of them, by 0.2 to 0.5 eV, and at 7 of 183 stable charges.", "definitions": "The two parts are nearest neighbours of their kinds of site, and an interstitial lies beside its partner or on an atom beside it. A binding energy is the separate parts' energy less the pair's, so it's positive where they attract. At a fixed charge the parts share it in the cheapest way that their counted states allow, which may leave a hole (h⁺) or an electron (e⁻) to the crystal. At a given Fermi level each has its own stable charge, and electrons come and go at that level. A neutral defect is the lowest of its neutral state and its charged ones with their carriers given to the crystal, at the band's edge or self-trapped. Each charge has the lowest sites, shape and spin that were found for it, so a level may join states on unlike sites. Levels are thermodynamic. Stable charges, structures and unlabelled values are HSE06's. A level at or just beyond an edge is of a localised state, and may lie inside the real gap, above all where HSE06's is too narrow. Another functional's values are for the same charges, from its own valence band, and may lie outside its own gap. They're left out where no such state was obtained in it, or its lowest isn't counted. A state isn't counted if a carrier has over 30% of its weight spread on the far half of the atoms, so shallow, hydrogen-like levels are missing, and such a donor or acceptor shows as charged across the gap. Nor is one in which the host breaks down at an extreme charge, by joining its anions with more holes than the parts bring or by further atoms leaving their sites, though most that have a milder charge's shape do count, as do most pairs with v_O at +2. Such states weren't searched in full. A state's energy is its cell's less the perfect cell's, with its electrons exchanged at the valence band's top and no reservoir for its atoms. Its nearest atoms are in Å from its middle. An atom's moment is the spin in its share of the cell, which can be a neighbour's dangling bond's. A small v is a vacancy.", "notes_with_values_in_HSE06_unless_they_name_another_method": ["Some of these results are doubtful; see the notes after them."], "band_gap_eV": {"HSE06": 8.11, "PBE0": 8.86, "r2SCAN": 7.14}, "binding_energies": {"at_fixed_charge": [{"reaction": "Si_Al(+1) + v_O(+2) → Si_Al–v_O(+3)", "binding_eV": {"HSE06": -0.81, "PBE0": -0.81, "r2SCAN": -0.8, "r2SCAN_in_the_large_cell": -0.78}}, {"reaction": "Si_Al(+1) + v_O(+1) → Si_Al–v_O(+2)", "binding_eV": {"HSE06": -0.42, "PBE0": -0.42, "r2SCAN": -0.38, "r2SCAN_in_the_large_cell": -0.39}}, {"reaction": "Si_Al(+1) + v_O(0) → Si_Al–v_O(+1)", "binding_eV": {"HSE06": 0.25, "PBE0": 0.24, "r2SCAN": 0.32, "r2SCAN_in_the_large_cell": 0.32}}, {"reaction": "Si_Al(-1) + v_O(0) → Si_Al–v_O(-1)", "binding_eV": {"HSE06": 1.76, "PBE0": 1.76, "r2SCAN": 1.84, "r2SCAN_in_the_large_cell": 1.86}}, {"reaction": "Si_Al(-2) + v_O(0) → Si_Al–v_O(-2)", "binding_eV": {"HSE06": 2.61, "PBE0": 2.6, "r2SCAN": 2.68, "r2SCAN_in_the_large_cell": 2.65}}, {"reaction": "Si_Al(-3) + v_O(0) → Si_Al–v_O(-3)", "doubt": "Undecided, since in HSE06 it would move by +0.5 eV with the rearranged states that aren't counted.", "binding_eV": {"HSE06": 3.05, "PBE0": 3.04, "r2SCAN": 3.19, "r2SCAN_in_the_large_cell": 3.21}}], "by_fermi_level_in_HSE06": [{"fermi_level": "the valence band's top", "reaction": "Si_Al(+1) + v_O(+2) → Si_Al–v_O(+3)", "binding_eV": {"HSE06": -0.81}}, {"fermi_level": "mid-gap", "reaction": "Si_Al(+1) + v_O(+1) + e⁻ → Si_Al–v_O(+1)", "binding_eV": {"HSE06": 0.25}}, {"fermi_level": "the conduction band's bottom", "reaction": "Si_Al(-3) + v_O(-2) → Si_Al–v_O(-3) + 2 e⁻", "doubt": "Undecided, since in HSE06 it would move by +0.5 eV with the rearranged states that aren't counted.", "binding_eV": {"HSE06": 2.61}}], "between_neutral_defects_in_HSE06": {"binding_eV": {"HSE06": 1.4}, "with_their_carriers_in_the_crystal": []}, "further_apart_in_r2SCAN": {"charge": 3, "about": "Some pairings beyond nearest neighbours, on the nearest pair's kinds of site, each relaxed once at its spin, with no search. A negative energy means that it's bound more strongly.", "pairings": [{"sites_apart_Å": 3.22, "energy_above_the_nearest_pair_eV": {"r2SCAN": -0.05}}, {"sites_apart_Å": 3.43, "energy_above_the_nearest_pair_eV": {"r2SCAN": -0.05}}, {"sites_apart_Å": 3.56, "energy_above_the_nearest_pair_eV": {"r2SCAN": -0.09}}, {"sites_apart_Å": 3.86, "energy_above_the_nearest_pair_eV": {"r2SCAN": 0.01}}, {"sites_apart_Å": 4.16, "energy_above_the_nearest_pair_eV": {"r2SCAN": -0.02}}, {"sites_apart_Å": 4.33, "energy_above_the_nearest_pair_eV": {"r2SCAN": -0.07}}]}}, "stable_charges_in_HSE06": [3, 2, 1, -1, -2, -3], "charge_transition_levels": [{"transition": "(+3/+2)", "above_valence_band_eV": {"HSE06": 3.07, "PBE0": 3.46, "r2SCAN": 2.18, "r2SCAN_in_the_large_cell": 2.21}, "below_conduction_band_in_HSE06_eV": 5.03}, {"transition": "(+2/+1)", "above_valence_band_eV": {"HSE06": 3.38, "PBE0": 3.77, "r2SCAN": 2.61, "r2SCAN_in_the_large_cell": 2.61}, "below_conduction_band_in_HSE06_eV": 4.72}, {"transition": "(+1/-1)", "above_valence_band_eV": {"HSE06": 6.29, "PBE0": 6.67, "r2SCAN": 5.53, "r2SCAN_in_the_large_cell": 5.52}, "below_conduction_band_in_HSE06_eV": 1.82}, {"transition": "(-1/-2)", "above_valence_band_eV": {"HSE06": 6.89, "PBE0": 7.28, "r2SCAN": 6.05, "r2SCAN_in_the_large_cell": 6.05}, "below_conduction_band_in_HSE06_eV": 1.21}, {"transition": "(-2/-3)", "above_valence_band_eV": {"HSE06": 7.44, "PBE0": 7.83, "r2SCAN": 6.78, "r2SCAN_in_the_large_cell": 6.78}, "below_conduction_band_in_HSE06_eV": 0.66}], "levels_of_metastable_charges_between": [{"transition": "(+1/0)", "above_valence_band_eV": {"HSE06": 6.5, "r2SCAN": 5.68}, "below_conduction_band_in_HSE06_eV": 1.61}, {"transition": "(0/-1)", "above_valence_band_eV": {"HSE06": 6.07, "r2SCAN": 5.38}, "below_conduction_band_in_HSE06_eV": 2.03}], "parts_alone": {"Si_Al": {"stable_charges_in_HSE06": [1, -1, -2, -3], "charge_transition_levels": [{"transition": "(+1/-1)", "above_valence_band_eV": {"HSE06": 7.04, "PBE0": 7.43, "r2SCAN": 6.29, "r2SCAN_in_the_large_cell": 6.29}, "below_conduction_band_in_HSE06_eV": 1.06}, {"transition": "(-1/-2)", "above_valence_band_eV": {"HSE06": 7.74, "PBE0": 8.12, "r2SCAN": 6.89, "r2SCAN_in_the_large_cell": 6.83}, "below_conduction_band_in_HSE06_eV": 0.37}, {"transition": "(-2/-3)", "above_valence_band_eV": {"HSE06": 7.89, "PBE0": 8.27, "r2SCAN": 7.28, "r2SCAN_in_the_large_cell": 7.34}, "below_conduction_band_in_HSE06_eV": 0.22}], "levels_of_metastable_charges_between": [{"transition": "(+1/0)", "above_valence_band_eV": {"HSE06": 7.66, "r2SCAN": 6.78}, "below_conduction_band_in_HSE06_eV": 0.45}, {"transition": "(0/-1)", "above_valence_band_eV": {"HSE06": 6.43, "r2SCAN": 5.79}, "below_conduction_band_in_HSE06_eV": 1.68}]}, "v_O": {"stable_charges_in_HSE06": [2, 1, 0, -2], "charge_transition_levels": [{"transition": "(+2/+1)", "above_valence_band_eV": {"HSE06": 3.46, "PBE0": 3.85, "r2SCAN": 2.6, "r2SCAN_in_the_large_cell": 2.61}, "below_conduction_band_in_HSE06_eV": 4.64}, {"transition": "(+1/0)", "above_valence_band_eV": {"HSE06": 4.05, "PBE0": 4.43, "r2SCAN": 3.31, "r2SCAN_in_the_large_cell": 3.31}, "below_conduction_band_in_HSE06_eV": 4.05}, {"transition": "(0/-2)", "above_valence_band_eV": {"HSE06": 7.89, "PBE0": 8.27, "r2SCAN": 7.15, "r2SCAN_in_the_large_cell": 7.16}, "below_conduction_band_in_HSE06_eV": 0.22}], "levels_of_metastable_charges_between": [{"transition": "(0/-1)", "above_valence_band_eV": {"HSE06": 7.91, "PBE0": 8.3, "r2SCAN": 7.1, "r2SCAN_in_the_large_cell": 7.11}, "below_conduction_band_in_HSE06_eV": 0.19}, {"transition": "(-1/-2)", "above_valence_band_eV": {"HSE06": 7.86, "PBE0": 8.25, "r2SCAN": 7.21, "r2SCAN_in_the_large_cell": 7.21}, "below_conduction_band_in_HSE06_eV": 0.25}]}}, "states": [{"method": "HSE06", "charge": 3, "stable_for_fermi_levels_eV": [0.0, 3.07], "net_spin_μB": 0, "structure": "One Si lies on a 6-fold site of Al, with 5 O at 1.65 to 1.83 Å. A 4-fold site of O is empty, 2.13 Å from the Si.", "energy_eV": {"HSE06": 464.592}, "of_which_Kumagai_Oba_correction_eV": 1.375, "nearest_atoms": ["Si 0.81 -0.01 0.69", "O 2.27 -0.07 1.46", "O -0.10 1.30 1.32", "O -0.21 -1.26 1.32", "O 1.27 -1.16 -0.64", "O 1.24 1.15 -0.66", "Al -1.88 -1.56 0.29", "Al -1.88 1.59 -1.69", "Al 0.77 0.03 -2.19", "O -0.30 1.37 -2.80"], "next_state_found": {"method": "HSE06", "higher_by_eV": {"HSE06": 0.18}, "net_spin_μB": 0, "structure": "One Al lies between the sites, with 6 O at 1.79 to 2.09 Å. One Si lies on a 6-fold site of Al, with 5 O at 1.68 to 1.80 Å. A 6-fold site of Al is empty, 1.47 Å from the Al and 2.65 Å from the Si. A 4-fold site of O is empty, 3.15 Å from the Al and 2.13 Å from the Si. The two empty sites are 1.97 Å apart. Those two atoms are 4.12 Å apart."}}, {"method": "HSE06", "charge": 2, "stable_for_fermi_levels_eV": [3.07, 3.38], "net_spin_μB": 1, "structure": "One Si lies on a 6-fold site of Al, with 5 O at 1.75 to 1.86 Å. A 4-fold site of O is empty, 2.02 Å from the Si. Its largest moments, in μB, are 0.33 on Si and 0.14 on Al.", "energy_eV": {"HSE06": 467.664}, "of_which_Kumagai_Oba_correction_eV": 0.581, "nearest_atoms": ["Si -0.49 0.73 -0.49", "O -1.98 0.57 0.42", "O 0.26 2.03 0.42", "O -1.14 1.89 -1.66", "O -1.13 -0.57 -1.62", "O 0.97 0.63 -1.63", "Al -0.51 -2.22 1.42", "Al 2.03 -0.73 -0.89", "Al 2.05 -0.74 1.90", "O 2.60 -1.95 0.50", "O 2.62 0.48 0.48", "O 1.01 -2.09 2.61"]}, {"method": "HSE06", "charge": 1, "stable_for_fermi_levels_eV": [3.38, 6.29], "net_spin_μB": 0, "structure": "One Si lies on a 6-fold site of Al, with 5 O at 1.79 to 2.00 Å. A 4-fold site of O is empty, 1.74 Å from the Si.", "energy_eV": {"HSE06": 471.048}, "of_which_Kumagai_Oba_correction_eV": 0.124, "nearest_atoms": ["Si -0.44 0.64 -0.40", "O -2.06 0.65 0.36", "O 0.22 2.12 0.36", "Al -0.51 -2.00 1.25", "O -1.19 -0.51 -1.73", "O 0.95 0.73 -1.75", "O -1.19 1.94 -1.72", "Al 1.92 -0.63 -0.94", "Al 1.96 -0.63 1.78", "O 2.57 -1.86 0.41", "O 2.59 0.60 0.40", "O 0.97 -1.98 2.53"], "next_state_found": {"method": "HSE06", "higher_by_eV": {"HSE06": 0.15}, "net_spin_μB": 0, "structure": "One Si lies on a 6-fold site of Al, with 5 O at 1.77 to 1.88 Å. A 4-fold site of O is empty, 1.91 Å from the Si."}}, {"method": "HSE06", "charge": 0, "stable_for_fermi_levels_eV": null, "net_spin_μB": 1, "structure": "One Si lies on a 6-fold site of Al, with 5 O at 1.78 to 2.20 Å. A 4-fold site of O is empty, 1.84 Å from the Si. Its largest moments, in μB, are 0.25 on Si, 0.21 on Al and 0.16 on Al.", "energy_eV": {"HSE06": 477.547}, "of_which_Kumagai_Oba_correction_eV": 0}, {"method": "HSE06", "charge": -1, "stable_for_fermi_levels_eV": [6.29, 6.89], "net_spin_μB": 0, "structure": "One Si lies between the sites, with 2 O at 1.83 to 1.86 Å and 1 Al at 2.34 Å. A 6-fold site of Al is empty, 1.03 Å from the Si. A 4-fold site of O is empty, 1.01 Å from the Si. The two empty sites are 1.86 Å apart.", "energy_eV": {"HSE06": 483.618}, "of_which_Kumagai_Oba_correction_eV": 0.205, "nearest_atoms": ["Si 0.23 0.17 0.00", "O 1.89 -0.53 -0.46", "O 1.03 0.60 1.59", "O -0.42 -2.38 -0.47", "Al -2.07 0.63 -1.76", "Al -2.00 0.39 0.99", "Al 0.47 2.10 -1.30", "O 1.09 -2.07 1.87", "O -1.28 -0.82 2.05", "O -2.70 1.82 -0.45", "Al 0.28 -0.85 2.98", "O -2.80 -0.68 -0.42"], "next_state_found": {"method": "HSE06", "higher_by_eV": {"HSE06": 0.56}, "net_spin_μB": 0, "structure": "One Si lies on a 6-fold site of Al, with 3 O at 1.78 to 1.95 Å. A 4-fold site of O is empty, 1.92 Å from the Si."}}, {"method": "HSE06", "charge": -2, "stable_for_fermi_levels_eV": [6.89, 7.44], "net_spin_μB": 1, "structure": "One Si lies 0.81 Å from a 4-fold site of O, with 2 O at 1.90 to 2.37 Å and 2 Al at 2.29 to 2.33 Å. A 6-fold site of Al is empty, 1.13 Å from the Si. Its largest moments, in μB, are 0.57 on Si.", "energy_eV": {"HSE06": 490.511}, "of_which_Kumagai_Oba_correction_eV": 0.763, "nearest_atoms": ["Si -0.16 0.49 -0.22", "O 0.78 0.85 1.38", "O -0.64 -2.17 -0.65", "O 2.02 -0.31 -0.68", "O 0.91 -1.81 1.68", "O -1.48 -0.53 1.83", "Al 0.30 2.35 -1.50", "Al -2.24 0.73 0.81", "Al 0.10 -0.56 2.75"], "next_state_found": {"method": "HSE06", "higher_by_eV": {"HSE06": 0.07}, "net_spin_μB": 1, "structure": "One Si lies 0.80 Å from a 4-fold site of O, with 2 O at 1.92 to 2.39 Å and 2 Al at 2.28 to 2.39 Å. A 6-fold site of Al is empty, 1.16 Å from the Si. Its largest moments, in μB, are 0.48 on Si and 0.12 on Al."}}, {"method": "HSE06", "charge": -3, "stable_for_fermi_levels_eV": [7.44, 8.11], "net_spin_μB": 0, "structure": "One Si lies 0.79 Å from a 4-fold site of O, with 4 Al at 2.32 to 2.98 Å and 8 O at 2.46 to 2.95 Å. A 6-fold site of Al is empty, 1.11 Å from the Si.", "energy_eV": {"HSE06": 497.955}, "of_which_Kumagai_Oba_correction_eV": 1.643, "nearest_atoms": ["Si -0.21 0.39 -0.33", "O 0.97 0.96 1.75", "O 0.96 -1.72 1.79", "O -0.63 -2.13 -0.55", "O 2.24 -0.27 -0.55", "Al 0.29 2.38 -1.41", "O -1.44 -0.41 1.97", "Al -2.18 0.78 0.87", "Al 0.18 -0.41 2.81", "Al -2.15 1.13 -1.74"]}], "search": {"charges_tried": [-5, -4, -3, -2, -1, 0, 1, 2, 3], "r2SCAN_relaxations_in_the_small_cell": 373, "r2SCAN_relaxations_in_the_main_cell": 54, "HSE06_relaxations": 23}, "host_crystal": {"lattice": "relaxed in r²SCAN", "primitive_cell_Å": ["-4.7587 0.0000 0.0000", "2.3794 -4.1212 0.0000", "-2.3794 1.3737 4.3315"], "atoms_Å": ["Al -4.7587 0.0000 1.9243", "Al 0.0000 -2.7474 2.4072", "Al -2.3794 -1.3737 0.2415", "Al -2.3794 -1.3737 4.0901", "O -3.3008 0.0000 3.2487", "O -1.4579 -2.7474 1.0829", "O -3.1083 -2.8586 3.2487", "O -1.6504 0.1112 1.0829", "O -0.7289 -1.2626 3.2487", "O -4.0298 -1.4849 1.0829"], "static_permittivity_in_r2SCAN_xx_yy_zz": [9.3, 9.3, 11.3], "supercells": {"small": {"atoms": 80, "nearest_image_Å": 9.5}, "main": {"atoms": 190, "nearest_image_Å": 12.7, "matrix": [[-2, -3, -1], [0, 2, -1], [3, 0, -1]], "k_point": [0.23, -0.23, -0.25]}, "large": {"atoms": 380, "nearest_image_Å": 16.1}}}, "notes_on_the_results": {"notes_with_values_in_HSE06_unless_they_name_another_method": ["Si_Al–v_O(-3) is metastable: in r²SCAN the same atoms are 0.65 eV lower as another defect, which isn't counted and wasn't itself searched. There: One Si lies 0.63 Å from a 4-fold site of O, with 3 Al at 2.24 to 2.42 Å and 6 O at 2.49 to 2.88 Å. A 6-fold site of Al is empty, 1.27 Å from the Si. Its largest moments, in μB, are 1.04 on Si, 0.19 on Al and 0.10 on O.", "Si_Al–v_O(-3) is metastable: in HSE06 the same atoms are 0.48 eV lower as another defect, which isn't counted and wasn't itself searched. There: One Si lies 0.62 Å from a 4-fold site of O, with 3 Al at 2.24 to 2.42 Å and 6 O at 2.49 to 2.88 Å. A 6-fold site of Al is empty, 1.27 Å from the Si. Its largest moments, in μB, are 1.03 on Si, 0.19 on Al and 0.10 on O.", "In r²SCAN, at some Fermi levels, the atoms of Si_Al–v_O are lower as another defect of charge -3, which isn't counted. There: One Si lies 0.63 Å from a 4-fold site of O, with 3 Al at 2.24 to 2.42 Å and 6 O at 2.49 to 2.88 Å. A 6-fold site of Al is empty, 1.27 Å from the Si. Its largest moments, in μB, are 1.04 on Si, 0.19 on Al and 0.10 on O.", "Si_Al(-2) has more electrons than such parts usually hold, near the conduction band, so some may be the host's own.", "Si_Al(-3) has more electrons than such parts usually hold, near the conduction band, so some may be the host's own.", "v_O(-4) has a state in which atoms of the host have left their sites to take the further electrons, which isn't counted. It would lie under the more positive charges for a Fermi level above 8.07 eV."]}, "run_times": ["search of many r²SCAN relaxations, four at a time, in the small cell, 14 runs (79 to 80 atoms): 416 to 769 s each on 16 vCPUs (AMD EPYC).", "r²SCAN relaxation, in the main cell, 61 runs: 32 to 226 s each on 8 vCPUs (AMD EPYC, Intel Xeon).", "HSE06 band edges, in the primitive cell (10 atoms): 9 s on 32 vCPUs (AMD EPYC).", "r²SCAN band edges, in the primitive cell, 2 runs (10 atoms): 8 to 29 s each on 32 vCPUs (AMD EPYC).", "HSE06 relaxation, in the main cell, 24 runs: 5 to 15 s each on one H100.", "r²SCAN relaxation, in the large cell: 32 s on 32 vCPUs (AMD EPYC).", "r²SCAN relaxation, in the large cell, 6 runs: 5 to 11 s each on one H100.", "PBE0 relaxation, in the main cell, 7 runs: 5 to 11 s each on one H100.", "PBE0 band edges, in the primitive cell (10 atoms): 10 s on 32 vCPUs (AMD EPYC)."]}